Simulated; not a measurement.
{"formula": "Mg3MnRh3", "space_group": "R-3m", "property": "Bader charges", "method": {"name": "r²SCAN, with Bader's analysis of the density", "program": "our DFT code", "known_error": "In our tests on over 100 crystals, our DFT code's and VASP's mean charges of an element differed by 0.01 e in the median, and by about 0.3 e at most, in perchlorates, where our DFT code's match a calculation with all the electrons."}, "notes": ["A Bader charge is not an oxidation state: in a salt it's usually smaller, and in an alloy it also counts how the atoms share the space.", "Our own script averages the atoms' charges, and gives any maximum of the density on a bond between two like atoms of a non-metal or metalloid to those atoms.", "Electrons between the atoms, as in an electride, count as an atom's unless the density has a maximum there.", "The remaining notes are on the crystal's structure and ground state.", "r²SCAN can give a metal moments that are too large, or that the real one lacks, and can choose the wrong order."], "caution": "The crystal's structure or ground state is in some doubt; see the notes after the results.", "structure": {"cell": {"a": 8.616, "c": 5.353}, "sites": [["Mg", "9d", 0.5, 0, 0.5], ["Mn", "3b", 0, 0, 0.5], ["Rh", "9e", 0.5, 0, 0]], "relaxed_in": "r²SCAN", "starting_structure": "a calculated one from the Alexandria database"}, "values": {"mean_charges_e": {"Mg": 1.55, "Mn": 0.62, "Rh": -1.76}, "mean_basin_volumes_Å3": {"Mg": 5.9, "Mn": 14.5, "Rh": 27.5}}, "ground_state": {"method": "r²SCAN", "program": "our DFT code", "energy_above_hull_meV_per_atom": 51, "magnetic_order": "antiferromagnetic"}, "notes_on_the_results": {"notes": ["The remaining notes are on the crystal's structure and ground state.", "A non-collinear magnetic order, of which none was calculated, is likely to be lower."]}, "run_times": {"this_property": ["Our DFT code, r²SCAN single point with Bader charges (14 atoms, 500 k-points, spin-polarised): 49 s on 16 vCPUs (AMD EPYC)."]}}